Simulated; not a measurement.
{"formula": "ZrPt9Sn2", "space_group": "P4/mmm", "property": "Bader charges", "method": {"name": "r²SCAN, with Bader's analysis of the density", "program": "our DFT code", "known_error": "In our tests on over 100 crystals, our DFT code's and VASP's mean charges of an element differed by 0.01 e in the median, and by about 0.3 e at most, in perchlorates, where our DFT code's match a calculation with all the electrons."}, "notes": ["Sites are numbered by element in the order of the structure's list, and are given only where an element's atoms differ by 0.05 e or more.", "A Bader charge is not an oxidation state: in a salt it's usually smaller, and in an alloy it also counts how the atoms share the space.", "Our own script averages the atoms' charges, and gives any maximum of the density on a bond between two like atoms of a non-metal or metalloid to those atoms.", "Electrons between the atoms, as in an electride, count as an atom's unless the density has a maximum there.", "The values leave out spin–orbit coupling."], "structure": {"cell": {"a": 4.022, "c": 12.093}, "sites": [["Zr", "1a", 0, 0, 0], ["Pt", "1c", 0.5, 0.5, 0], ["Pt", "2e", 0, 0.5, 0.5], ["Pt", "2h", 0.5, 0.5, 0.333], ["Pt", "4i", 0, 0.5, 0.1638], ["Sn", "2g", 0, 0, 0.3335]], "relaxed_in": "r²SCAN", "starting_structure": "a calculated one from the Alexandria database"}, "values": {"mean_charges_e": {"Zr": 1.97, "Pt": -0.49, "Sn": 1.22}, "charges_of_unlike_sites_e": {"Pt1": -0.58, "Pt2": -0.42, "Pt3": -0.45, "Pt4": -0.53}, "mean_basin_volumes_Å3": {"Zr": 11.3, "Pt": 17.4, "Sn": 13.7}}, "ground_state": {"method": "r²SCAN", "program": "our DFT code", "energy_above_hull_meV_per_atom": 0, "magnetic_order": "none"}, "run_times": {"this_property": ["Our DFT code, r²SCAN single point with Bader charges (12 atoms, 432 k-points): 33 s on 4 vCPUs (AMD EPYC)."]}}